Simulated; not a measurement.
{"capacitor": "A film of wurtzite Al₀.₆₇Sc₀.₃₃N (0001), 8 cation planes thick, at the polar bulk's lattice, between TiN(001) electrodes", "model": "It's a periodic stack at 0 K, which starts as one domain with abrupt, coherent interfaces, though the search may move their outermost anions. One slab of the electrode joins the film's top to the next image's bottom, which shorts the capacitor. The cell's area is 82.9 Å², each plane has 9 of the film's cations, and the electrodes are strained onto it. The alloy is one ordered arrangement, with the same composition in every layer, and its rarer cations in zigzag chains of neighbours across the film, so its gap can differ from a random alloy's. Unless a change is named, the film starts stoichiometric, in whole bilayers. Polarisation is counted from the flat, layered form's, so it points to the metal-polar face.", "method": "Plane-wave PAW DFT in VASP 6.6.1 at 520 eV, with 3 irreducible k-points, Gaussian smearing of 0.15 eV and no spin. For each face the learned potential PET-MAD proposed structures, from a basin-hopping search of the registry and the outermost atoms' places, at one orientation of the electrode. Where it found several low ones, they were ranked by three DFT steps each, in a film of 6 cation planes whose middle was held as in the bulk. The whole stack's atoms and its third cell vector were then relaxed in r²SCAN+rVV10, with PET-MAD proposing the steps. Every other method is a single point on that structure. A barrier is the distance from the Fermi level to the film's band edge, extrapolated to its outermost cations along the straight line of the electrostatic potential at its middle's atoms, whose slope is the field. In a polar (001) fluorite that line is fitted with a tail from each face, which falls to 31% a plane, so its field is the one that the middle would have without the faces' distortions. r²SCAN+rVV10's edges are those of a crystal that repeats the film's middle, on a Γ-centred mesh and without spin–orbit coupling. Each other method's edges are those, moved by its difference from r²SCAN+rVV10 in the bulk. r²SCAN+rVV10, PBEsol, LDA and RPBE, whose gaps are too small, are each self-consistent in the whole stack, as is TASK, whose gap is wider. The values with HSE06's edges keep r²SCAN+rVV10's potential and Fermi level in the stack. The polarisation is the Berry phase of the crystal that repeats the middle, and the displacement field adds the electrons' response to the film's field, by PBEsol's optical permittivity. A layer's offset is null where it lacks a fifth or more of the bulk's anions. A contact is a pair within 1.2 times the sum of its covalent radii, and isn't a bond where anions lie between two metals.", "known_errors": "These ideal interfaces miss our marks against measured ones, which are rough, oxidised and full of defects. Our 52 barriers with HSE06's edges are a mean of 0.6 eV (28%) off, counting three that we couldn't calculate as wholly wrong, and their changes between electrodes 0.47 eV (94%), with 71% of signs right. In GaN the Fermi level always came out too near the valence band, by up to 1.2 eV. In our own tests, HSE06 in the whole stack differed from its edges alone by a mean of 0.15 eV, and by up to 0.7 (25%). An electrode twice as thick moved two stacks' barriers by up to 0.07 eV (3%), and Quantum ESPRESSO matched VASP's PBEsol barriers to a mean of 0.01 eV (under 1%). The barriers' changes on switching also miss our mark. Eight are a mean of 0.7 eV (130%) from measured ones, which is worse than guessing no change. SrRuO₃'s screening length on BaTiO₃ is 2.1 and 3.4 times two measured ones. An electrode twice as thick moved two stacks' changes by 0.05 eV (14 and 10%). Faces of nearly the same energy can have very different barriers, and the search can miss a lower one. Between HfO₂, Hf₀.₅Zr₀.₅O₂ and ZrO₂ on one electrode, beyond the usual shift between those films, 30% of the barriers differed by over 0.25 eV (14% of their mean), and the worst by 2.5 eV, which can reverse the change on switching. So such a difference may come from the face that was found, and not from the film or electrode.", "numerical_checks": "The relaxation took 5 DFT points, and left a largest force of 0.022 eV/Å. A single point with spin ended with no moment over 0.05 µB. A finer k-mesh moves PBEsol's barriers by up to 0.025 eV (0.9% of its gap), and the voltage across the film from -0.935 to -0.902 V (by 4%).", "doubts": ["The electrode is strained by up to 5.6%.", "Some of these results are doubtful; see the notes after them."], "the_film's_bulk": {"lattice": "stress-free", "atoms_in_its_cell": 12, "that_cell's_r²SCAN+rVV10_edges_A": [5.636, 5.657, 4.96], "angles_deg": [90.0, 90.0, 119.9], "gaps_eV": {"r²SCAN+rVV10": 3.28, "PBEsol": 2.8, "LDA": 2.75, "RPBE": 2.94, "TASK": 3.93, "HSE06": 4.2}, "the_polar_phase's_r²SCAN+rVV10_polarisation_across_the_film_uC_per_cm2": 106.3, "its_PBEsol_optical_permittivity": 5.7}, "the_electrodes": {"crystal": "rock-salt TiN", "face": "TiN(001)", "r²SCAN+rVV10_bulk_a_b_c_A": [4.222, 4.222, 4.222], "principal_strains_to_fit_the_film_percent": [-1.4, -5.6], "atomic_planes": 5, "atoms_in_its_first_plane": {"N": 10, "Ti": 10}}, "on_switching": {"about": "The downward state is the upward one inverted. Each polarity has its own lowest interfaces, so these include any change in their bonding or registry, which a real electrode may not follow. The effective screening length is ε₀ times the barrier's change over the displacement field's, and is negative where that bonding outweighs the imperfect screening.", "either_electrode": {"electron_barrier_with_the_polarisation_pointing_away_less_towards_it_eV": {"r²SCAN+rVV10": 1.04, "PBEsol": 0.93, "LDA": 0.94, "RPBE": 0.97, "TASK": 1.22, "the_methods_agree_in_sign": "yes", "PBEsol_on_a_finer_k-mesh": 0.9}, "r²SCAN+rVV10_effective_screening_length_A": 0.048}}, "polarised_upwards": {"outcome": "It stays polar, with 93% of the bulk's polarisation across its middle.", "between_the_outermost_cation_planes_A": 17.19, "barriers_at_the_bottom_and_top_eV": {"HSE06's edges on r²SCAN+rVV10's line-up": {"for_electrons": [1.47, 0.42], "for_holes": [2.45, 3.49]}, "r²SCAN+rVV10": {"for_electrons": [1.13, 0.08], "for_holes": [1.87, 2.92]}, "PBEsol": {"for_electrons": [0.93, 0.0], "for_holes": [1.58, 2.52]}, "LDA": {"for_electrons": [0.92, -0.02], "for_holes": [1.55, 2.49]}, "RPBE": {"for_electrons": [1.02, 0.05], "for_holes": [1.64, 2.61]}, "TASK": {"for_electrons": [1.49, 0.27], "for_holes": [2.15, 3.37]}, "PBEsol_on_a_finer_k-mesh": {"for_electrons": [0.92, 0.02], "for_holes": [1.59, 2.49]}}, "upward_field_in_the_film_MV_per_cm": {"r²SCAN+rVV10": -6.1, "PBEsol": -5.4, "LDA": -5.5, "RPBE": -5.6, "TASK": -7.1}, "r²SCAN+rVV10_in_the_middle": {"upward_polarisation_of_its_structure_at_no_field_uC_per_cm2": 98.8, "upward_displacement_field_uC_per_cm2": 95.7, "strain_across_the_film_percent": -0.8}, "r²SCAN+rVV10_cation_planes_from_the_bottom": {"height_A": [0.0, 2.46, 4.93, 7.39, 9.85, 12.31, 14.76, 17.19], "cations'_offset_above_their_layer's_anions_A": [0.46, 0.47, 0.46, 0.46, 0.46, 0.46, 0.45, 0.45], "that_offset_in_the_bulk_A": [0.5, 0.5, 0.5, 0.5, 0.5, 0.5, 0.5, 0.5], "states_at_the_Fermi_level_per_eV_and_cation": [0.0074, 0.00056, 8.2e-05, 7.3e-05, 0.00039, 0.0021, 0.0097, 0.066], "cations'_mean_Bader_charge_e": [2.21, 2.22, 2.22, 2.23, 2.23, 2.22, 2.22, 2.14]}, "r²SCAN+rVV10_interfaces": {"bottom": {"outermost_cations_to_the_electrode's_first_plane_A": 2.73, "that_plane's_buckling_A": 0.36, "outermost_non-metals'_heights_beyond_those_cations_A": {"N": [-0.01, 0.43, 0.43, 0.51, 0.51, 0.57, 0.57, 0.58, 0.58]}, "contacts_from_the_film_to_the_electrode": [{"pair": "N–Ti", "per_nm2": 9.6, "shortest_and_mean_A": [1.98, 2.18]}, {"pair": "Sc–N", "per_nm2": 3.6, "shortest_and_mean_A": [2.62, 2.71]}, {"pair": "Al–Ti", "per_nm2": 14.5, "shortest_and_mean_A": [2.96, 3.14]}, {"pair": "Sc–Ti", "per_nm2": 14.5, "shortest_and_mean_A": [3.02, 3.37]}], "Bader_charge_of_the_electrode's_nearer_half_e_per_nm2": 2.85, "outermost_non-metals'_mean_Bader_charges_e": {"N": -2.06}, "search": "PET-MAD relaxed 192 structures, and DFT tried 4. In J/m² over the chosen one they had 0.00, 0.01, 0.03, 0.02 in r²SCAN+rVV10, roughly, and 0.00, 0.00, 0.00, 0.03 on PET-MAD."}, "top": {"outermost_cations_to_the_electrode's_first_plane_A": 2.31, "that_plane's_buckling_A": 0.44, "outermost_non-metals'_heights_beyond_those_cations_A": {"N": [-0.63, -0.5, -0.49, -0.42, -0.42, -0.41, -0.41, -0.37, -0.37]}, "contacts_from_the_film_to_the_electrode": [{"pair": "Al–N", "per_nm2": 4.8, "shortest_and_mean_A": [1.96, 1.99]}, {"pair": "Sc–N", "per_nm2": 3.6, "shortest_and_mean_A": [2.17, 2.32]}, {"pair": "Al–Ti", "per_nm2": 21.7, "shortest_and_mean_A": [2.81, 3.04]}, {"pair": "Sc–Ti", "per_nm2": 14.5, "shortest_and_mean_A": [2.92, 3.31]}], "Bader_charge_of_the_electrode's_nearer_half_e_per_nm2": -3.42, "outermost_non-metals'_mean_Bader_charges_e": {"N": -2.23}, "search": "PET-MAD relaxed 192 structures, and DFT tried 2. In J/m² over the chosen one they had 0.00, 0.00 in r²SCAN+rVV10, roughly, and 0.00, 0.06 on PET-MAD."}}, "r²SCAN+rVV10_structure": {"formula": "Sc24N122Al48Ti50", "cell_A": [[5.636, 0.0, 0.0], [-2.818, 14.715, 0.0], [-1.475, -6.87, 30.874]], "only_these_atoms_are_printed": "those from 0.7 Å inside the outermost cations' planes to 3.7 Å outside", "atoms_x_y_z_A": "Ti -1.05 13.25 -2.88; Ti 1.77 1.46 -2.88; N 0.40 11.78 -2.87; N 3.21 2.94 -2.87; Ti -1.05 10.41 -2.84; N 3.14 11.78 -2.84; Ti 1.77 4.31 -2.84; N 0.32 2.94 -2.84; N 3.13 8.83 -2.81; N 0.32 5.88 -2.81; N 3.20 0.00 -2.80; N 0.35 8.87 -2.70; N 3.16 5.85 -2.69; N -2.47 14.71 -2.66; Ti 1.71 7.27 -2.57; Ti -1.11 7.45 -2.57; Ti 1.76 13.21 -2.55; Ti 4.58 1.51 -2.55; Ti 4.60 4.47 -2.54; Ti 1.79 10.24 -2.53; N 4.64 1.74 -0.58; N 1.82 12.98 -0.58; N -1.18 7.83 -0.57; N 1.64 6.89 -0.57; N 1.87 3.27 -0.51; N -0.95 11.45 -0.51; N -0.83 4.79 -0.43; N 1.99 9.93 -0.43; Sc 2.75 5.07 -0.09; Sc -0.07 9.64 -0.08; Sc 0.03 0.00 -0.06; Al 0.08 3.20 0.00; N 2.07 0.00 0.01; Al 2.90 11.52 0.01; Al -0.06 6.49 0.03; Al 2.75 8.23 0.03; Al 2.87 1.74 0.08; Al 0.05 12.97 0.08; N 2.59 4.91 16.56; N 2.87 1.73 16.69; N 2.87 8.09 16.69; N 0.06 3.16 16.76; N 0.06 6.65 16.77; N 0.17 12.77 16.78; N 2.99 11.76 16.78; N 5.49 0.13 16.81; N -0.15 9.69 16.81; Al 1.88 3.26 17.05; Al 1.89 6.56 17.05; Sc -0.92 14.58 17.10; Sc 1.90 9.95 17.10; Sc 4.58 4.91 17.16; Al -1.01 8.09 17.30; Al -0.92 11.31 17.30; Al 1.89 13.22 17.30; Al 4.63 1.73 17.31; N -1.12 10.84 19.25; N -1.13 7.88 19.25; N 1.70 13.69 19.26; N 4.51 1.93 19.26; N 4.50 4.90 19.33; N 1.69 10.76 19.34; N -1.12 13.77 19.35; N 1.70 7.87 19.45; N 1.69 1.94 19.46; N 1.69 4.90 19.47; Ti 0.30 6.38 19.59; Ti 0.30 3.42 19.60; Ti 0.29 9.33 19.63; Ti 0.29 12.29 19.64; Ti 3.11 12.24 19.64; Ti 0.28 0.47 19.65; Ti 3.08 3.43 19.65; Ti 3.08 6.38 19.65; Ti 3.11 9.31 19.68; Ti 3.10 0.50 19.69"}}, "notes_on_the_results": {"doubts": ["In this stack, in r²SCAN+rVV10 a band edge at a face is within 0.3 eV of the Fermi level or past it, so carriers may spill into the film and screen it more than they would with the true gap."]}, "run_times": ["r²SCAN+rVV10 relaxation of the film's bulk crystal in VASP (12 atoms): 1,844 s on 32 vCPUs (AMD EPYC).", "r²SCAN+rVV10, PBEsol, LDA, RPBE, TASK band edges of the film's bulk crystal in VASP (12 atoms): 82 s on 32 vCPUs (Intel Xeon).", "HSE06 band edges of the film's bulk crystal in VASP (12 atoms): 927 s on 32 vCPUs (AMD EPYC).", "r²SCAN+rVV10 Berry phases and PBEsol optical permittivity of the film's bulk crystal in VASP (12 atoms): 672 s on 32 vCPUs (AMD EPYC).", "r²SCAN+rVV10 relaxation of an electrode's bulk crystal in VASP (8 atoms): 752 s on 16 vCPUs (AMD EPYC).", "search for an interface's structure with the learned potential PET-MAD, 2 runs (172 atoms): 1,037 to 1,234 s each on 32 vCPUs (AMD EPYC).", "first relaxation of a capacitor with the learned potential PET-MAD, 6 runs (208 to 244 atoms): 20 to 34 s each on 8 vCPUs (AMD EPYC).", "r²SCAN+rVV10 relaxation of a capacitor in VASP, with steps from PET-MAD, 6 runs (208 to 244 atoms): 4,296 to 11,069 s each on 32 vCPUs (AMD EPYC).", "r²SCAN+rVV10 single point of a capacitor in VASP, with Bader charges by critic2 (244 atoms): 3,878 s on 32 vCPUs (Intel Xeon).", "PBEsol, LDA, RPBE single points of a capacitor in VASP (244 atoms): 3,800 s on 32 vCPUs (AMD EPYC).", "PBEsol single point of a capacitor in VASP (244 atoms): 3,519 s on 32 vCPUs (AMD EPYC).", "r²SCAN+rVV10 single point of a capacitor with spin in VASP (244 atoms): 6,152 s on 32 vCPUs (AMD EPYC).", "TASK single point of a capacitor in VASP (244 atoms): 3,072 s on 32 vCPUs (AMD EPYC).", "r²SCAN+rVV10 band edges and Berry phase of a crystal that repeats the film's middle in VASP (12 atoms): 79 s on 32 vCPUs (Intel Xeon)."]}